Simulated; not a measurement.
{"formula": "SnGeF6", "space_group": "C2/c", "property": "effective masses", "method": {"name": "r²SCAN without spin–orbit coupling or phonons, as the bare bands' conductivity masses, averaged over each edge's carriers at 300 K", "program": "The DFT code and BoltzTraP2 26.3.1", "known_error": "We have no test on bands as narrow as its holes', whose masses depend strongly on the functional, and whose real carriers often hop as small polarons, while in our tests the electrons' masses of 12 semiconductors were 8% off HSE06's."}, "notes": ["A carrier's mass is the harmonic mean over directions.", "The distance to the next band is the least at one k-point, among the states within 0.1 eV of the edge.", "Spin–orbit coupling on its heavy atoms can change the masses markedly.", "Coordinates of k are in the reciprocal axes of the conventional cell.", "The remaining notes are on the crystal's structure and ground state.", "The gap of a halide in r²SCAN is typically 25 to 35% too narrow, by our tests."], "values": {"electron_mass_mₑ": 0.92, "electron_masses_by_direction_mₑ": {"at 5° from a": 0.84, "at 5° from the normal to the ab plane": 0.96, "along b": 0.97}, "electron_density_of_states_mass_mₑ": 1.1, "effective_density_of_conduction_states_at_300_K_per_cm3": 2.9e+19, "conduction_bottom_at": "zone-boundary point k = (1, 0, 0)", "distance_to_the_next_conduction_band_eV": 0.64, "hole_mass_mₑ": 6.2, "hole_masses_by_direction_mₑ": {"at 8° from a": 3.1, "along b": 12, "at 8° from the normal to the ab plane": 13}, "hole_density_of_states_mass_mₑ": 14, "effective_density_of_valence_states_at_300_K_per_cm3": 1.3e+21, "valence_top_at": "zone-boundary point k = (1, 0, 0)", "distance_to_the_next_valence_band_eV": 0.0}, "structure": {"cell": {"a": 9.547, "b": 4.947, "c": 9.565, "beta": 103.26}, "sites": [["Sn", "4e", 0, 0.2384, 0.25], ["Ge", "4c", 0.25, 0.25, 0], ["F", "8f", 0.09, 0.4067, 0.8837], ["F", "8f", 0.1474, 0.0438, 0.5096], ["F", "8f", 0.1977, 0.3847, 0.1568]], "relaxed_in": "r²SCAN", "starting_structure": "a calculated one from the Alexandria database"}, "ground_state": {"method": "r²SCAN", "program": "dft", "energy_above_hull_meV_per_atom": 0, "magnetic_order": "none"}, "run_times": {"this_property": ["r²SCAN single point with band energies, 5 runs (16 atoms, 50 k-points): from 10 s (bands at 82 k-points) to 22 s (bands at 320 k-points) on 16 vCPUs (AMD EPYC), summing to 69 s.", "r²SCAN single point with band energies (16 atoms, 50 k-points, bands at 1 k-point): 8 s on 4 vCPUs (AMD EPYC).", "BoltzTraP2, band interpolation and Boltzmann transport (16 atoms, 4 bands, 605 irreducible k-points): 7 s on 4 vCPUs (AMD EPYC).", "Together these used 19 vCPU-minutes."]}}